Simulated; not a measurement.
{"formula": "C11H9N3", "space_group": "P-1", "property": "band gap", "method": {"name": "HSE06, without phonons or spin–orbit coupling, but for the values that name the coupling", "program": "dft", "known_error": ""}, "notes": ["HSE06's band edges were sought on its k-mesh, at points where the ground state's bands lie at or near their edges, and where its own levels pointed to a narrower gap. So a place that symmetry doesn't fix is usually taken from those bands, and is only rough.", "Coordinates of k are in the reciprocal axes of the conventional cell."], "values": {"band_gap_eV": 3.48, "gap_type": "indirect", "valence_top_at": "zone-boundary point k = (0.5, 0, 0.5)", "conduction_bottom_at": "near k = (0.12, −0.24, 0.13)", "least_direct_gap_eV": 3.53, "least_direct_gap_at": "near k = (0.08, −0.28, 0.18)", "band_gap_with_spin_orbit_eV": 3.48}, "structure": {"cell": {"a": 7.853, "b": 8.035, "c": 7.862, "alpha": 83.84, "beta": 76.76, "gamma": 64.35}, "sites": [["C", "2i", 0.0264, 0.2164, 0.4452], ["C", "2i", 0.0513, 0.0783, 0.1534], ["C", "2i", 0.0493, 0.3477, 0.6986], ["C", "2i", 0.1357, 0.2527, 0.5451], ["C", "2i", 0.1515, 0.5907, 0.2363], ["C", "2i", 0.1765, 0.7203, 0.4883], ["C", "2i", 0.2395, 0.4977, 0.0752], ["C", "2i", 0.2625, 0.0012, 0.0509], ["C", "2i", 0.2622, 0.6259, 0.3307], ["C", "2i", 0.297, 0.7565, 0.574], ["C", "2i", 0.3199, 0.0475, 0.2092], ["H", "2i", 0.0091, 0.0229, 0.8076], ["H", "2i", 0.0521, 0.8012, 0.9039], ["H", "2i", 0.1357, 0.376, 0.7712], ["H", "2i", 0.2895, 0.2066, 0.4962], ["H", "2i", 0.2847, 0.0803, 0.9335], ["H", "2i", 0.3267, 0.8553, 0.0193], ["H", "2i", 0.382, 0.1477, 0.1864], ["H", "2i", 0.4155, 0.5816, 0.2808], ["H", "2i", 0.4092, 0.9283, 0.2796], ["N", "2i", 0.1154, 0.1256, 0.2952], ["N", "2i", 0.3105, 0.4232, 0.9417], ["N", "2i", 0.4012, 0.7858, 0.6368]], "relaxed_in": "r²SCAN+rVV10", "starting_structure": "a measured one from the Crystallography Open Database"}, "ground_state": {"method": "r²SCAN+rVV10", "program": "dft", "energy_above_hull_meV_per_atom": 281, "band_gap_eV": 2.75, "magnetic_order": "none"}, "notes_on_the_results": {"notes": ["Spin–orbit coupling doesn't change the gap in r²SCAN on this structure, and so is taken not to change HSE06's.", "The remaining notes are on the crystal's structure and ground state.", "Its volume ends 6% smaller than in the measured structure from which it began. The calculation leaves out thermal and zero-point expansion."]}, "run_times": {"this_property": ["HSE06 single point with band energies (46 atoms, 3×3×3 k-mesh, bands at 10 k-points): 24 s on 32 vCPUs (AMD EPYC).", "r²SCAN single point, 2 runs (46 atoms): 5 s (3×3×3 k-mesh) and 17 s (120 k-points) on 16 vCPUs (AMD EPYC).", "r²SCAN single point with band energies, 3 runs (46 atoms, 3×3×3 k-mesh): from 10 s (bands at 30 k-points) to 18 s (bands at 121 k-points) on 16 vCPUs (AMD EPYC), summing to 45 s.", "r²SCAN+SOC single point with band energies (46 atoms, 3×3×3 k-mesh, with a search for the band edges over many further k-points): 16 s on 16 vCPUs (AMD EPYC).", "Together these used 35 vCPU-minutes.", "Of these, the runs added for a study of the band edges with spin–orbit coupling (methods run: r²SCAN, r²SCAN+SOC) used 22 vCPU-minutes.", "A calculation may also rest on runs that weren't added for it."]}}